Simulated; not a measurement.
{"series": "A molecule parts over two of the surface's atoms (the etchant: HF; the proton's relay: none; the surface: bare In₀.₅Ga₀.₅As(110); the atoms to which its halves are drawn: Ga and As; the earlier steps' gas: HF)", "what_changes": "the number of earlier steps on that atom", "about": "These values are gathered from the members' own records, and the series may have further members that aren't given here. A pair of members is compared in the methods that have both. The methods disagree on it if two put it in opposite orders, each by more than any stated margin, and it's otherwise too close to tell if one is within that margin. Signs are counted likewise. A percentage is null where the mean size is within the margin. Agreement between methods doesn't show that they're right.", "quantities": [{"quantity": "the barrier from the lowest earlier minimum on the surface to the saddle, in eV"}, {"quantity": "the largest rise on the whole way from the reactants to the products, any desorption included, in eV"}, {"quantity": "the saddle's energy from the gas, in eV", "methods_and_checks": ["Plane-wave PAW DFT on slabs in VASP 6.6.1, with no zero-point terms. A learned potential proposed the structures, r²SCAN+rVV10 converged them, and any other method is a single point on those. This sort of step hasn't been checked against measurements. Where 17 saddles from the same search were set against experiments, mostly for small molecules on silicon and metals, r²SCAN+rVV10's energy from the gas was off by 0.38 eV on average (70% of their mean size), and too low in 16. These checks, and any counts of repeated searches, are from calculations in our DFT code, another code. The quickest 26 of 28 steps that were searched afresh in both codes had the same sort of outcome, though in one a search found only a part of the path. Their r²SCAN+rVV10 barriers and other energies differed by a mean 0.018 eV (under 2%), and by at most 0.05 eV but for two reaction energies (0.13 and 0.28 eV), whose searches probably found different products. The other 2 weren't compared. RPBE has no dispersion term, so can put a state that dispersion binds, as it does a large adsorbed molecule, far too high. The methods' agreement is therefore also counted without it."], "agreement": {"margin": 0.03, "all methods but RPBE": {"on_each_pair's_order": {"agree": 3, "disagree": 0}}, "all methods": {"on_each_pair's_order": {"agree": 3, "disagree": 0}}, "HSE06-D3(BJ) against r²SCAN+rVV10": {"on_each_pair's_order": {"agree": 3, "disagree": 0}, "mean_difference": 0.25, "mean_absolute_difference_as_percent_of_the_mean_size": 105.6}, "rev-vdW-DF2 against r²SCAN+rVV10": {"on_each_pair's_order": {"agree": 3, "disagree": 0}, "mean_difference": 0.0733, "mean_absolute_difference_as_percent_of_the_mean_size": 31.0}, "RPBE against r²SCAN+rVV10": {"on_each_pair's_order": {"agree": 3, "disagree": 0}, "mean_difference": 0.507, "mean_absolute_difference_as_percent_of_the_mean_size": 214.1}}}, {"quantity": "the adsorption energy, in eV", "methods_and_checks": ["Plane-wave PAW DFT on slabs in VASP 6.6.1, with no zero-point terms. A learned potential proposed the structures, r²SCAN+rVV10 converged them, and any other method is a single point on those. This sort of step hasn't been checked against measurements. Where 17 saddles from the same search were set against experiments, mostly for small molecules on silicon and metals, r²SCAN+rVV10's energy from the gas was off by 0.38 eV on average (70% of their mean size), and too low in 16. These checks, and any counts of repeated searches, are from calculations in our DFT code, another code. The quickest 26 of 28 steps that were searched afresh in both codes had the same sort of outcome, though in one a search found only a part of the path. Their r²SCAN+rVV10 barriers and other energies differed by a mean 0.018 eV (under 2%), and by at most 0.05 eV but for two reaction energies (0.13 and 0.28 eV), whose searches probably found different products. The other 2 weren't compared. RPBE has no dispersion term, so can put a state that dispersion binds, as it does a large adsorbed molecule, far too high. The methods' agreement is therefore also counted without it."], "agreement": {"margin": 0.03, "all methods but RPBE": {"on_each_pair's_order": {"agree": 2, "disagree": 0, "too_close_to_tell": 1}}, "all methods": {"on_each_pair's_order": {"agree": 2, "disagree": 0, "too_close_to_tell": 1}}, "HSE06-D3(BJ) against r²SCAN+rVV10": {"on_each_pair's_order": {"agree": 3, "disagree": 0}, "mean_difference": 0.09, "mean_absolute_difference_as_percent_of_the_mean_size": 9.5}, "rev-vdW-DF2 against r²SCAN+rVV10": {"on_each_pair's_order": {"agree": 2, "disagree": 0, "too_close_to_tell": 1}, "mean_difference": 0.157, "mean_absolute_difference_as_percent_of_the_mean_size": 16.5}, "RPBE against r²SCAN+rVV10": {"on_each_pair's_order": {"agree": 2, "disagree": 0, "too_close_to_tell": 1}, "mean_difference": 0.483, "mean_absolute_difference_as_percent_of_the_mean_size": 50.9}}}, {"quantity": "the reaction energy, in eV", "methods_and_checks": ["Plane-wave PAW DFT on slabs in VASP 6.6.1, with no zero-point terms. A learned potential proposed the structures, r²SCAN+rVV10 converged them, and any other method is a single point on those. This sort of step hasn't been checked against measurements. Where 17 saddles from the same search were set against experiments, mostly for small molecules on silicon and metals, r²SCAN+rVV10's energy from the gas was off by 0.38 eV on average (70% of their mean size), and too low in 16. These checks, and any counts of repeated searches, are from calculations in our DFT code, another code. The quickest 26 of 28 steps that were searched afresh in both codes had the same sort of outcome, though in one a search found only a part of the path. Their r²SCAN+rVV10 barriers and other energies differed by a mean 0.018 eV (under 2%), and by at most 0.05 eV but for two reaction energies (0.13 and 0.28 eV), whose searches probably found different products. The other 2 weren't compared. RPBE has no dispersion term, so can put a state that dispersion binds, as it does a large adsorbed molecule, far too high. The methods' agreement is therefore also counted without it."], "agreement": {"margin": 0.03, "all methods but RPBE": {"on_each_pair's_order": {"agree": 3, "disagree": 0}}, "all methods": {"on_each_pair's_order": {"agree": 3, "disagree": 0}}, "HSE06-D3(BJ) against r²SCAN+rVV10": {"on_each_pair's_order": {"agree": 3, "disagree": 0}, "mean_difference": 0.133, "mean_absolute_difference_as_percent_of_the_mean_size": 25.3}, "rev-vdW-DF2 against r²SCAN+rVV10": {"on_each_pair's_order": {"agree": 3, "disagree": 0}, "mean_difference": 0.123, "mean_absolute_difference_as_percent_of_the_mean_size": 23.4}, "RPBE against r²SCAN+rVV10": {"on_each_pair's_order": {"agree": 3, "disagree": 0}, "mean_difference": 0.373, "mean_absolute_difference_as_percent_of_the_mean_size": 70.9}}}]}